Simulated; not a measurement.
{"material": "Hf0.5Zr0.5O2 with Sn on 6.25% of the cation sites and uncompensated vacancies on 1.56% of the O sites, stress-free", "wanted": "its permittivity, stiffness and piezoelectric constants", "series": ["Hf0.5Zr0.5O2 with 2 Sn on cation sites and n uncompensated anion vacancies, in a cell of 32 formula units, stress-free: the number n changes", "Hf0.5Zr0.5O2 with 2 X on cation sites and 1 uncompensated anion vacancy, in a cell of 32 formula units, stress-free: the element X changes", "Fluorite oxides with 2 Sn on cation sites and 1 uncompensated anion vacancy, in a cell of 32 formula units, stress-free: the host changes"], "method": "Plane-wave PAW DFT in our DFT code, at 0 K, in a neutral periodic cell of 32 formula units, Hf15Zr15Sn2O63, with a smooth cutoff centred at 570 eV (510 in HSE06). Structures were searched with the learned potential PET-MAD, and relaxed on the forces of r²SCAN+rVV10. The cations are in one fixed quasi-random arrangement. Vacancies and guest anions are on the lowest sites that a search of each stress-free phase found. The search for the tetragonal phase leans against forms in which Hf and Zr lose their eighth bond, so such a form can lie lower. The cell's edges are relaxed and its angles held, but for the monoclinic one. Values in r²SCAN, PBEsol, LDA and HSE06 are each relaxed again in that functional, on its own lattice. Gaps are between the last filled and the first empty level on four k-points that include Γ, after a search for lower electronic states. Optical permittivities and Born charges are by perturbation theory, on k-points that our DFT code refines. The ions' harmonic response, the stiffness and the Berry phases are by finite differences on the k-point (¼, ¼, ¼), and in HSE06 on those four points.", "definitions": "Permittivities are relative and at fixed strain, stiffnesses are at fixed field, and piezoelectric constants are the proper ones. All are those of one domain, with no part from moving walls, hopping defects or a change of phase. Axes 1, 2 and 3 are x, y and z, which lie along or near each cell's a, b and c. In the polar phase a is the long axis, and c points along the polarisation as counted from the fluorite structure. The tetragonal phase has a cell like the fluorite's, and its fourfold axis is that of its largest shift, which is usually a. d33f is along c, with the plane across it clamped. A mean is a third of the trace. The effective polar frequency is that at which one vibration with all the Born charges' strength would give the ions' part of the permittivity. The shifts are means along axis 3, for a field or a strain along it, and linearity is tested only there. Coordinations are Hoppe's effective ones.", "known_errors": ["Mean errors of r²SCAN+rVV10 against measurements at room temperature, with marks that were set beforehand: monoclinic and polar fluorites' static permittivity, 17% on 4 values (mark 25%); bulk yttria-stabilised zirconia's static permittivity, 21% on 4 values (mark 20%) and 44% on 1 change with doping, which misses; doped tetragonal and cubic films' static permittivity, 41% on 6 values (mark 25%), which misses; yttria-stabilised zirconia's optical permittivity, 9% on 1 value (mark 10%).", "For HfO2 and its alloys alone, the sizes were off by these amounts: static permittivity −31 to +145% (8 values).", "For ZrO2 and its alloys alone, the sizes were off by these amounts: static permittivity −11 to +27% (6 values); optical permittivity +9% (1 value).", "Laboratories differ by up to about half on these permittivities. Stiffnesses, piezoelectric constants, strained films and uncompensated vacancies weren't checked against measurements.", "Against denser k-meshes, in one or two doped cells, the semilocal permittivities, stiffnesses and e33 moved by 0.2% at most, and the shears' e by under 2%, but the one k-point splits tetragonal HfO2's two equal principal values by up to 6%.", "In 16 polar cells VASP, along our DFT code's patterns of shifts, differed on average by 2.9% in the ions' part of ε33, 3.7% in e33 and 0.6% in C33.", "In 3 doped hafnias, the standard deviation between two or three quasi-random arrangements was 0 to 2% in the monoclinic phase's mean static permittivity, 1 to 5% in the polar one's, 18 to 39% in the tetragonal one's and 7 to 43% in e33.", "In 5 doped zirconias, the standard deviation between two or three quasi-random arrangements was 0 to 1% in the monoclinic phase's mean static permittivity, 1 to 10% in the polar one's, 2 to 7% in the tetragonal one's and 3 to 32% in e33."], "doubts": ["Some of these results are doubtful; see the notes after them."], "phases": {"polar orthorhombic (Pca2₁)": {"mean_static_permittivity": {"r²SCAN+rVV10": 23.3, "r²SCAN": 24.2, "PBEsol": 24.7, "LDA": 23.3, "HSE06": 23.4}, "static_permittivity_11_22_33": {"r²SCAN+rVV10": [20.3, 24.6, 25.1], "r²SCAN": [20.7, 25.6, 26.1], "PBEsol": [21.6, 26.4, 26.1], "LDA": [20.5, 24.8, 24.4], "HSE06": [20.1, 24.7, 25.4]}, "mean_optical_permittivity": {"r²SCAN+rVV10": 4.98, "r²SCAN": 4.95, "PBEsol": 5.44, "LDA": 5.44, "HSE06": 4.63}, "e33_C_per_m2": {"r²SCAN+rVV10": -1.51, "r²SCAN": -1.4, "PBEsol": -1.41, "LDA": -1.57, "HSE06": -1.39}, "e31_C_per_m2": {"r²SCAN+rVV10": -1.97, "r²SCAN": -2.35, "PBEsol": -1.83, "LDA": -1.46, "HSE06": -2.45}, "e32_C_per_m2": {"r²SCAN+rVV10": -1.81, "r²SCAN": -1.82, "PBEsol": -1.71, "LDA": -1.66, "HSE06": -1.76}, "e15_C_per_m2": {"r²SCAN+rVV10": -0.31, "r²SCAN": -0.38, "PBEsol": -0.3, "LDA": -0.21, "HSE06": -0.42}, "e24_C_per_m2": {"r²SCAN+rVV10": 0.63, "r²SCAN": 0.62, "PBEsol": 0.68, "LDA": 0.7, "HSE06": 0.53}, "d33_pm_per_V": {"r²SCAN+rVV10": -2.1, "r²SCAN": -1.6, "PBEsol": -2.0, "LDA": -2.7, "HSE06": -1.6}, "d31_pm_per_V": {"r²SCAN+rVV10": -4.0, "r²SCAN": -6.0, "PBEsol": -3.8, "LDA": -1.9, "HSE06": -6.8}, "d32_pm_per_V": {"r²SCAN+rVV10": -2.7, "r²SCAN": -2.5, "PBEsol": -2.7, "LDA": -2.7, "HSE06": -2.1}, "d15_pm_per_V": {"r²SCAN+rVV10": -3.7, "r²SCAN": -5.1, "PBEsol": -3.7, "LDA": -2.4, "HSE06": -5.7}, "d24_pm_per_V": {"r²SCAN+rVV10": 7.2, "r²SCAN": 7.2, "PBEsol": 8.4, "LDA": 8.2, "HSE06": 6.0}, "d33f_pm_per_V": {"r²SCAN+rVV10": -4.04, "r²SCAN": -3.77, "PBEsol": -3.93, "LDA": -4.25, "HSE06": -3.67}, "C11_C22_C33_GPa": {"r²SCAN+rVV10": [353, 376, 372], "r²SCAN": [321, 374, 372], "PBEsol": [342, 359, 357], "LDA": [383, 377, 369], "HSE06": [309, 383, 378]}, "C23_C13_C12_GPa": {"r²SCAN+rVV10": [121, 98, 131], "r²SCAN": [119, 86, 118], "PBEsol": [118, 99, 130], "LDA": [125, 116, 150], "HSE06": [119, 79, 114]}, "C44_C55_C66_GPa": {"r²SCAN+rVV10": [87, 85, 121], "r²SCAN": [85, 77, 115], "PBEsol": [81, 80, 114], "LDA": [86, 89, 124], "HSE06": [87, 74, 114]}, "Hill_bulk_and_shear_moduli_GPa": {"r²SCAN+rVV10": [200, 107], "r²SCAN": [189, 103], "PBEsol": [194, 101], "LDA": [212, 107], "HSE06": [186, 103]}, "gap_eV": {"r²SCAN+rVV10": 2.96, "r²SCAN": 2.98, "PBEsol": 2.5, "LDA": 2.49, "HSE06": 3.68}, "lattice_constants_A": {"r²SCAN+rVV10": [5.264, 5.029, 5.073], "r²SCAN": [5.282, 5.042, 5.088], "PBEsol": [5.256, 5.026, 5.068], "LDA": [5.209, 4.988, 5.025], "HSE06": [5.275, 5.037, 5.083]}, "what_explains_them_in_r²SCAN+rVV10": {"volume_per_cation_site_A3": 33.57, "density_g_per_cm3": 8.178, "by_element": {"Sn": {"coordination": 6.0, "bond_A": 2.203, "bader_charge_e": 2.03, "mean_born_charge_e": 4.03, "shift_against_O_pm_per_MV_per_cm": 0.78, "shift_against_O_pm_per_percent_of_strain": -1.82}, "Hf": {"coordination": 6.7, "bond_A": 2.128, "bader_charge_e": 2.73, "mean_born_charge_e": 5.26, "shift_against_O_pm_per_MV_per_cm": 0.81, "shift_against_O_pm_per_percent_of_strain": -1.08}, "Zr": {"coordination": 6.7, "bond_A": 2.143, "bader_charge_e": 2.69, "mean_born_charge_e": 5.33, "shift_against_O_pm_per_MV_per_cm": 0.84, "shift_against_O_pm_per_percent_of_strain": -1.08}, "O": {"coordination": 3.4, "bond_A": 2.136, "bader_charge_e": -1.35, "mean_born_charge_e": -2.65}}, "largest_shear_stress_that_the_held_shape_leaves_GPa": 0.6, "anions'_mean_polar_shift_A": 0.277, "vacancies'_and_guest_anions'_sites": [{"what": "anion vacancy", "bonded_sites": ["Hf", "Sn", "Zr"], "nearest_dopant_A": 2.0}], "effective_polar_frequency_per_cm": 304, "ions'_part_of_the_permittivity_33": {"linear": 20.2, "between fields of ±1 MV/cm": 20.2}, "with_the_ions_clamped": {"e33_C_per_m2": 0.64, "C33_GPa": 428}, "ions'_part_of_e33_C_per_m2": {"linear": -2.15, "between strains of ±0.5%": -2.15}}}, "tetragonal (P4₂/nmc)": {"mean_static_permittivity": {"r²SCAN+rVV10": 56.9, "r²SCAN": 54.1, "PBEsol": 55.7, "LDA": 48.1, "HSE06": 51.9}, "static_permittivity's_principal_values": {"r²SCAN+rVV10": [18.9, 61.5, 90.5], "r²SCAN": [18.8, 57.7, 85.8], "PBEsol": [20.3, 59.5, 87.2], "LDA": [20.3, 57.9, 66.2], "HSE06": [18.9, 50.3, 86.3]}, "mean_optical_permittivity": {"r²SCAN+rVV10": 4.98, "r²SCAN": 4.94, "PBEsol": 5.43, "LDA": 5.47, "HSE06": 4.63}, "Hill_bulk_and_shear_moduli_GPa": {"r²SCAN+rVV10": [171, 58]}, "gap_eV": {"r²SCAN+rVV10": 3.23, "r²SCAN": 3.27, "PBEsol": 2.78, "LDA": 2.63, "HSE06": 4.04}, "lattice_constants_A": {"r²SCAN+rVV10": [5.209, 5.07, 5.069], "r²SCAN": [5.237, 5.083, 5.082], "PBEsol": [5.196, 5.066, 5.066], "LDA": [5.124, 5.023, 5.024], "HSE06": [5.22, 5.075, 5.074]}, "share_of_Hf_and_Zr_with_eight_bonds_of_those_that_vacancies_allow": {"r²SCAN+rVV10": 0.95, "r²SCAN": 0.72, "PBEsol": 0.84, "LDA": 0.99, "HSE06": 0.76}, "what_explains_them_in_r²SCAN+rVV10": {"volume_per_cation_site_A3": 33.47, "density_g_per_cm3": 8.204, "by_element": {"Sn": {"coordination": 4.8, "bond_A": 2.115, "bader_charge_e": 2.02, "mean_born_charge_e": 3.8, "shift_against_O_pm_per_MV_per_cm": 2.41}, "Hf": {"coordination": 6.4, "bond_A": 2.128, "bader_charge_e": 2.73, "mean_born_charge_e": 5.3, "shift_against_O_pm_per_MV_per_cm": 4.43}, "Zr": {"coordination": 6.5, "bond_A": 2.145, "bader_charge_e": 2.69, "mean_born_charge_e": 5.39, "shift_against_O_pm_per_MV_per_cm": 3.23}, "O": {"coordination": 3.2, "bond_A": 2.136, "bader_charge_e": -1.36, "mean_born_charge_e": -2.67}}, "largest_shear_stress_that_the_held_shape_leaves_GPa": 0.4, "anions'_mean_tetragonal_shift_along_a_b_c_A": [0.29, 0.01, 0.03], "vacancies'_and_guest_anions'_sites": [{"what": "anion vacancy", "bonded_sites": ["Hf", "Sn", "Zr", "Zr"], "nearest_dopant_A": 2.1}], "effective_polar_frequency_per_cm": 181, "ions'_part_of_the_permittivity_33": {"linear": 81.5, "between fields of ±1 MV/cm": 87.5}}}, "monoclinic (P2₁/c)": {"mean_static_permittivity": {"r²SCAN+rVV10": 19.2, "r²SCAN": 19.5, "PBEsol": 20.2, "LDA": 19.2, "HSE06": 18.8}, "static_permittivity's_principal_values": {"r²SCAN+rVV10": [15.7, 20.0, 21.8], "r²SCAN": [16.1, 20.3, 22.1], "PBEsol": [16.5, 21.0, 23.0], "LDA": [15.7, 19.9, 22.0], "HSE06": [15.8, 19.4, 21.2]}, "mean_optical_permittivity": {"r²SCAN+rVV10": 4.84, "r²SCAN": 4.8, "PBEsol": 5.26, "LDA": 5.27, "HSE06": 4.48}, "Hill_bulk_and_shear_moduli_GPa": {"r²SCAN+rVV10": [164, 92]}, "gap_eV": {"r²SCAN+rVV10": 2.85, "r²SCAN": 2.82, "PBEsol": 2.38, "LDA": 2.37, "HSE06": 3.54}, "lattice_constants_A": {"r²SCAN+rVV10": [5.276, 5.095, 5.209], "r²SCAN": [5.317, 5.122, 5.205], "PBEsol": [5.286, 5.101, 5.2], "LDA": [5.227, 5.053, 5.168], "HSE06": [5.322, 5.128, 5.185]}, "what_explains_them_in_r²SCAN+rVV10": {"angles_deg": [90.0, 90.0, 98.7], "volume_per_cation_site_A3": 34.6, "density_g_per_cm3": 7.936, "by_element": {"Sn": {"coordination": 5.5, "bond_A": 2.174, "bader_charge_e": 2.04, "mean_born_charge_e": 3.98, "shift_against_O_pm_per_MV_per_cm": 0.88}, "Hf": {"coordination": 6.7, "bond_A": 2.127, "bader_charge_e": 2.72, "mean_born_charge_e": 5.19, "shift_against_O_pm_per_MV_per_cm": 0.53}, "Zr": {"coordination": 6.6, "bond_A": 2.136, "bader_charge_e": 2.68, "mean_born_charge_e": 5.27, "shift_against_O_pm_per_MV_per_cm": 0.55}, "O": {"coordination": 3.4, "bond_A": 2.133, "bader_charge_e": -1.35, "mean_born_charge_e": -2.62}}, "largest_shear_stress_that_the_held_shape_leaves_GPa": 0.4, "vacancies'_and_guest_anions'_sites": [{"what": "anion vacancy", "bonded_sites": ["Hf", "Sn", "Zr"], "nearest_dopant_A": 2.1}], "effective_polar_frequency_per_cm": 340, "ions'_part_of_the_permittivity_33": {"linear": 15.0, "between fields of ±1 MV/cm": 15.0}}}}, "changes": {"from": "Hf0.5Zr0.5O2 with Sn on 6.25% of the cation sites, stress-free", "the polar phase's mean static permittivity": {"r²SCAN+rVV10": 0.5, "r²SCAN": 0.5, "PBEsol": 0.6, "LDA": 0.8, "HSE06": 0.5, "methods_agree_on_the_sign": "yes"}, "the polar phase's e33, in C/m²": {"r²SCAN+rVV10": 0.29, "r²SCAN": 0.41, "PBEsol": 0.27, "LDA": 0.19, "HSE06": 0.44, "methods_agree_on_the_sign": "yes"}, "the polar phase's d33 with its plane clamped, in pm/V": {"r²SCAN+rVV10": 0.66, "r²SCAN": 1.0, "PBEsol": 0.63, "LDA": 0.35, "HSE06": 1.08, "methods_agree_on_the_sign": "yes"}, "the tetragonal phase's mean static permittivity": {"r²SCAN+rVV10": -15.2, "r²SCAN": 15.8, "PBEsol": -14.0, "LDA": -4.4, "HSE06": 18.0, "methods_agree_on_the_sign": "no", "note": "In at least one method the other case's tetragonal cell is far from its pure phase."}, "the monoclinic phase's mean static permittivity": {"r²SCAN+rVV10": 0.9, "r²SCAN": 0.8, "PBEsol": 1.0, "LDA": 0.9, "HSE06": 0.6, "methods_agree_on_the_sign": "yes"}}, "r²SCAN+rVV10_structure_of_the_polar_phase": {"cell_A": [[10.527, 0.0, 0.0], [0.0, 10.059, 0.0], [0.0, 0.0, 10.146]], "fractional_positions": {"Sn": "0.9925 0.0174 0.9999; 0.7680 0.4930 0.7441", "Hf": "0.9814 0.9886 0.5019; 0.0167 0.7588 0.2492; 0.9847 0.4950 0.4991; 0.0157 0.2607 0.7441; 0.7323 0.7596 0.5005; 0.7318 0.2566 0.5002; 0.5165 0.7559 0.7497; 0.5162 0.7565 0.2500; 0.4864 0.4919 0.0001; 0.4826 0.4920 0.4988; 0.5156 0.2586 0.7494; 0.2654 0.9864 0.2519; 0.2354 0.7561 0.0013; 0.2314 0.7585 0.5016; 0.2446 0.2577 0.9904", "Zr": "0.0136 0.7617 0.7553; 0.9832 0.4861 0.9995; 0.0109 0.2588 0.2611; 0.7652 0.9908 0.7511; 0.7662 0.9886 0.2493; 0.7395 0.7588 0.0014; 0.7649 0.4918 0.2513; 0.7304 0.2587 0.9993; 0.4850 0.9885 0.0001; 0.4828 0.9892 0.5013; 0.5143 0.2572 0.2512; 0.2644 0.9873 0.7538; 0.2649 0.4938 0.7476; 0.2633 0.4899 0.2468; 0.2346 0.2554 0.4984", "O": "0.8684 0.8604 0.8771; 0.8809 0.8530 0.6256; 0.8667 0.8524 0.3771; 0.8863 0.8526 0.1267; 0.9318 0.5888 0.8205; 0.8162 0.5902 0.5655; 0.9345 0.5874 0.3195; 0.8163 0.5856 0.0701; 0.8633 0.3540 0.8716; 0.8828 0.3574 0.6230; 0.8653 0.3534 0.3764; 0.8860 0.3477 0.1240; 0.9317 0.0928 0.8047; 0.8132 0.0871 0.5640; 0.9338 0.0860 0.3195; 0.8047 0.0889 0.0682; 0.6159 0.8900 0.8754; 0.6313 0.8933 0.6253; 0.6151 0.8920 0.3751; 0.6344 0.8906 0.1257; 0.6840 0.6578 0.8170; 0.5655 0.6592 0.5686; 0.6833 0.6592 0.3208; 0.5674 0.6577 0.0716; 0.6114 0.3921 0.8759; 0.6350 0.3949 0.6282; 0.6150 0.3932 0.3780; 0.6333 0.3937 0.1264; 0.6790 0.1583 0.8183; 0.5642 0.1615 0.5689; 0.6831 0.1595 0.3201; 0.5596 0.1595 0.0697; 0.3679 0.8513 0.8761; 0.3814 0.8526 0.6266; 0.3655 0.8513 0.3759; 0.3879 0.8546 0.1257; 0.4333 0.5893 0.8201; 0.3169 0.5902 0.5688; 0.4330 0.5868 0.3175; 0.3160 0.5854 0.0681; 0.3668 0.3555 0.8717; 0.3851 0.3549 0.6226; 0.3637 0.3553 0.3723; 0.3855 0.3538 0.1207; 0.4299 0.0911 0.8217; 0.3141 0.0870 0.5694; 0.4318 0.0876 0.3196; 0.3050 0.0859 0.0687; 0.1192 0.8919 0.8806; 0.1301 0.8951 0.6274; 0.1152 0.8933 0.3789; 0.1463 0.8742 0.1364; 0.1814 0.6586 0.8218; 0.0668 0.6592 0.5728; 0.1830 0.6552 0.3260; 0.0704 0.6467 0.0759; 0.1166 0.3913 0.8739; 0.1337 0.3938 0.6222; 0.1141 0.3944 0.3741; 0.1333 0.3647 0.1217; 0.1811 0.1594 0.8184; 0.0630 0.1617 0.5638; 0.1803 0.1564 0.3154"}}, "notes_on_the_results": {"doubts": ["In r²SCAN and HSE06 the tetragonal cell has distorted with the cell's own period, and only 72 to 76% of the Hf and Zr that could have eight bonds keep them. That can halve its permittivity. The other methods are in a less distorted form."]}, "run_times": ["one phase's search with PET-MAD, and its r²SCAN+rVV10 relaxations in our DFT code, 6 runs (96 atoms): 169 to 606 s each on 8 vCPUs (AMD EPYC).", "r²SCAN+rVV10 single points in our DFT code with a vacancy on each distinct site, and relaxations with steps from PET-MAD, 3 runs (95 atoms): 2,479 to 3,332 s each on 8 vCPUs (AMD EPYC).", "r²SCAN+rVV10 relaxations and responses to fields and strains, for 3 phases, in our DFT code (95 atoms): 4,701 s on 16 vCPUs (AMD EPYC).", "the phases relaxed again in r²SCAN, in our DFT code, with steps from PET-MAD (95 atoms): 336 s on 8 vCPUs (AMD EPYC).", "r²SCAN relaxations and responses to fields and strains, for 3 phases, in our DFT code (95 atoms): 2,511 s on 16 vCPUs (AMD EPYC).", "the phases relaxed again in PBEsol, in our DFT code, with steps from PET-MAD (95 atoms): 199 s on 8 vCPUs (AMD EPYC).", "PBEsol relaxations and responses to fields and strains, for 3 phases, in our DFT code (95 atoms): 1,864 s on 16 vCPUs (AMD EPYC).", "the phases relaxed again in LDA, in our DFT code, with steps from PET-MAD (95 atoms): 291 s on 8 vCPUs (AMD EPYC).", "LDA relaxations and responses to fields and strains, for 3 phases, in our DFT code (95 atoms): 1,387 s on 16 vCPUs (AMD EPYC).", "HSE06 relaxations and responses to fields and strains, for 3 phases, in our DFT code (95 atoms): 554 s on one H200."]}